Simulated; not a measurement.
{"formula": "Cu6Zn2Sn", "space_group": "C2/m", "property": "Bader charges", "method": {"name": "r²SCAN, with Bader's analysis of the density", "program": "our DFT code", "known_error": "In our tests on over 100 crystals, our DFT code's and VASP's mean charges of an element differed by 0.01 e in the median, and by about 0.3 e at most, in perchlorates, where our DFT code's match a calculation with all the electrons."}, "notes": ["Sites are numbered by element in the order of the structure's list, and are given only where an element's atoms differ by 0.05 e or more.", "A Bader charge is not an oxidation state: in a salt it's usually smaller, and in an alloy it also counts how the atoms share the space.", "Our own script averages the atoms' charges, and gives any maximum of the density on a bond between two like atoms of a non-metal or metalloid to those atoms.", "Electrons between the atoms, as in an electride, count as an atom's unless the density has a maximum there.", "The values leave out spin–orbit coupling.", "The remaining notes are on the crystal's structure and ground state.", "r²SCAN puts grey tin, the reference for Sn, about 0.1 eV per atom too far below white tin, the metal (against the real difference in Mehl et al., arXiv:2010.07168). So a metal's formation energy can be about 0.1 eV too high for each Sn atom, as our fit to measured intermetallics also finds, with a wide scatter. That changes its energy above the hull only where elemental Sn is a competing phase."], "values": {"mean_charges_e": {"Cu": -0.08, "Zn": 0.21, "Sn": 0.07}, "charges_of_unlike_sites_e": {"Cu1": -0.06, "Cu2": -0.14, "Cu3": -0.05}, "mean_basin_volumes_Å3": {"Cu": 12.5, "Zn": 12.4, "Sn": 18.9}}, "structure": {"cell": {"a": 8.143, "b": 3.769, "c": 8.065, "beta": 106.19}, "sites": [["Cu", "4i", 0.0036, 0, 0.345], ["Cu", "4i", 0.3355, 0, 0.1317], ["Cu", "4i", 0.3385, 0, 0.4469], ["Zn", "4i", 0.3207, 0, 0.7469], ["Sn", "2a", 0, 0, 0]], "relaxed_in": "r²SCAN", "starting_structure": "a calculated one from the Alexandria database"}, "ground_state": {"method": "r²SCAN", "program": "our DFT code", "energy_above_hull_meV_per_atom": 79, "magnetic_order": "none"}, "run_times": {"this_property": ["Our DFT code, r²SCAN single point with Bader charges (9 atoms, 768 k-points): 19 s on 16 vCPUs (AMD EPYC)."]}}